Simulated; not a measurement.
{"material": "amorphous Sn₃₇Zn₃₄Si₂₉ oxide", "family": "amorphous oxide semiconductors", "design": {"base": "Zn", "second": "Sn", "second_percent": 37, "third": "Si", "third_percent": 29, "fourth": null, "fourth_percent": 0}, "nominal_atomic_percent": {"O": 62.41, "Si": 10.9, "Sn": 13.91, "Zn": 12.78}, "method": "One cell of this glass, which learned potentials quenched from the melt and DFT then relaxed. One cell's values scatter about the glass's. Springs kept the hot anions from pairing. So fast a quench leaves more disorder than a real glass has, and the composition may really crystallise or unmix. VASP then calculated the cells in r²SCAN+rVV10 at one k-point, without spin. A cell counts as relaxed if no force is over 0.15 eV/Å. A learned potential proposes how the ions follow a strain or a field, and directions in which it slides are pinned. That can leave one cell's modulus a fifth too high. The moduli are Voigt's averages, an upper bound. Neighbours are counted within 1.32 times the cation's usual distance to its three nearest anions, and their means are over the cations. The mean bond length averages each kind of bond's median. The formation energy is from the elements' crystals and molecules, whose runs had their own cutoff and k-meshes, with no correction. The electrons' responses are plain r²SCAN's. ε∞ is from our DFT code, by perturbation theory on a 3×3×3 mesh, with the cells as VASP had relaxed them. The ions' part of κ is VASP's, with Born charges from a finite field at one k-point. The spectrum is VASP's, of independent electrons on a 3×3×3 mesh, with the empty bands raised by HSE06's shift. Tauc's line is fitted where α is 30,000 to 200,000 per cm, and no gap is given where it ends well below the cells' lowest transitions. The index is at 633 nm, from our DFT code's ε∞, with that spectrum's dispersion.", "check_against_measurements": {"summary": "Against measurements on dense films and bulk glasses of oxides and oxynitrides, this method's mean error, and its root-mean-square error in a change, were: density 1% low and 5% (45 cases); Young's modulus 18% low and 21% (29 cases); index 1% high and 3% (34 cases); dielectric constant κ 3% low and 37% (76 cases); Tauc gap 13% low and 23% (31 cases, and 1 with no value). Over amorphous materials of all sorts, they were 1% high and 2% for 50 bond lengths, and 1% high and 13% for 53 coordination numbers. No formation energy or thermal conductivity was compared. Those cases had ε∞ from VASP's finite field at one k-point, so the index and κ with our DFT code's ε∞ haven't been compared with measurements.", "properties": {"density": {"bar": "met", "least_change_taken_as_resolved": "12%"}, "Young's modulus": {"bar": "missed, with an error in a change of 21% (23% among films), against a bar of 11% and 64% for predicting no change", "least_change_taken_as_resolved": "26%"}, "refractive index": {"bar": "missed, with an error in a change of 4.1% among films, against a bar of 3.5% and 19% for predicting no change", "least_change_taken_as_resolved": "7%"}, "dielectric constant κ": {"bar": "missed, with an error in a change of 37% (45% among films), against a bar of 15% and 90% for predicting no change", "least_change_taken_as_resolved": "57%"}, "mean bond length": {"bar": "missed, with an error in a change of 2.7% among films, against a bar of 2% and 22% for predicting no change", "least_change_taken_as_resolved": "4%"}, "mean coordination number": {"bar": "missed, with an error in a change of 13% (15% among films), against a bar of 10% and 69% for predicting no change", "least_change_taken_as_resolved": "17%"}}}, "atoms_in_the_cell": {"O": 63, "Si": 11, "Sn": 14, "Zn": 13}, "density_g_per_cm3": 4.838, "youngs_modulus_gpa": 84.437, "mean_coordination": 4.684, "mean_bond_length_angstrom": 1.931, "formation_energy_ev_per_atom": -2.057, "static_dielectric_constant": 10.558, "refractive_index": 1.88, "bulk_modulus_gpa": 68.951, "shear_modulus_gpa": 32.578, "electronic_dielectric_constant": 3.416, "hse06_gap_between_levels_at_gamma_ev": 2.899, "failures": [], "structure_from_the_learned_potential": {"cubic_cell_side_angstrom": 11.003, "positions_angstrom": {"O": [[6.246, 4.855, 10.942], [3.291, 3.905, 8.932], [4.278, 1.652, 3.328], [9.497, 2.066, 2.427], [6.016, 2.294, 9.126], [4.305, 8.865, 5.034], [8.625, 10.383, 3.082], [9.922, 3.672, 7.723], [2.96, 10.474, 2.579], [8.444, 3.834, 4.251], [9.951, 6.442, 2.832], [4.131, 7.837, 0.725], [9.179, 5.669, 6.008], [10.838, 10.583, 1.135], [7.974, 9.42, 0.461], [8.29, 4.236, 1.488], [3.273, 9.597, 9.886], [7.836, 1.614, 6.812], [1.523, 6.443, 10.96], [9.963, 2.185, 9.944], [9.271, 6.164, 8.459], [5.74, 0.084, 5.514], [10.002, 4.976, 10.901], [3.544, 4.205, 4.289], [2.207, 9.441, 6.878], [1.461, 1.707, 3.056], [3.034, 1.813, 10.451], [0.702, 5.027, 4.586], [6.725, 2.294, 0.662], [7.935, 0.542, 9.892], [7.521, 7.791, 6.763], [5.589, 0.101, 10.581], [7.132, 6.977, 1.513], [4.045, 0.718, 7.657], [10.306, 1.12, 7.393], [3.229, 7.333, 9.061], [9.401, 1.339, 4.804], [7.85, 8.077, 4.101], [6.058, 5.219, 5.235], [2.674, 6.417, 6.211], [5.664, 9.708, 2.578], [1.459, 3.836, 10.805], [6.274, 10.304, 7.885], [8.889, 10.15, 6.252], [10.683, 7.871, 5.891], [6.904, 1.999, 3.636], [0.188, 7.898, 8.553], [2.631, 0.494, 5.021], [5.781, 4.274, 2.332], [1.16, 2.46, 8.537], [1.035, 5.445, 8.118], [0.134, 10.032, 4.183], [1.681, 4.969, 2.15], [5.051, 5.249, 7.801], [5.485, 3.016, 6.232], [7.406, 4.44, 7.515], [0.398, 10.396, 9.568], [8.783, 9.124, 9.025], [2.152, 7.763, 3.715], [9.996, 7.603, 0.046], [4.681, 6.886, 3.12], [5.688, 8.18, 9.714], [3.742, 5.056, 0.457]], "Si": [[6.789, 3.833, 1.109], [8.534, 2.343, 3.779], [10.539, 2.333, 8.48], [8.956, 4.904, 7.415], [6.014, 4.531, 6.712], [6.634, 1.349, 10.346], [2.809, 0.835, 3.453], [2.194, 2.901, 9.686], [9.119, 0.773, 6.365], [2.12, 5.09, 0.616], [4.141, 8.206, 10.126]], "Sn": [[1.658, 9.198, 8.737], [9.377, 8.056, 7.439], [9.92, 9.66, 10.692], [7.469, 8.923, 2.335], [3.861, 8.762, 3.056], [3.038, 5.655, 7.961], [10.991, 6.223, 9.699], [3.822, 10.428, 6.137], [5.989, 1.252, 7.286], [5.283, 3.324, 4.091], [5.173, 6.15, 1.333], [9.001, 6.176, 1.138], [6.946, 9.718, 9.67], [10.521, 0.344, 2.874]], "Zn": [[0.88, 6.494, 3.048], [1.762, 3.645, 3.627], [9.746, 3.078, 0.532], [5.125, 4.047, 9.567], [3.538, 6.147, 4.551], [9.837, 5.023, 4.231], [1.306, 8.865, 5.169], [6.882, 9.5, 6.176], [0.664, 6.079, 6.216], [5.857, 0.354, 3.534], [9.463, 9.117, 4.565], [3.899, 0.424, 9.654], [7.469, 6.579, 5.208]]}}, "structure_relaxed_by_dft": {"cubic_cell_side_angstrom": 10.954, "positions_angstrom": {"O": [[6.248, 4.839, 10.889], [3.299, 3.879, 8.893], [4.251, 1.669, 3.242], [9.477, 2.068, 2.411], [6.029, 2.271, 9.079], [4.268, 8.842, 4.986], [8.643, 10.314, 3.038], [9.888, 3.638, 7.702], [2.916, 10.428, 2.563], [8.391, 3.8, 4.275], [9.851, 6.502, 2.865], [4.072, 7.821, 0.777], [9.13, 5.652, 6.002], [10.825, 10.553, 1.111], [7.916, 9.382, 0.454], [8.266, 4.244, 1.534], [3.234, 9.574, 9.874], [7.819, 1.589, 6.76], [1.512, 6.455, 10.927], [9.932, 2.164, 9.924], [9.216, 6.128, 8.447], [5.696, 0.102, 5.454], [9.971, 4.959, 10.88], [3.517, 4.184, 4.283], [2.187, 9.421, 6.844], [1.426, 1.705, 3.026], [3.04, 1.826, 10.473], [0.669, 4.99, 4.571], [6.758, 2.275, 0.653], [7.947, 0.501, 9.824], [7.437, 7.72, 6.781], [5.592, 0.087, 10.528], [7.097, 6.964, 1.517], [4.034, 0.713, 7.645], [10.287, 1.091, 7.352], [3.189, 7.312, 9.037], [9.381, 1.306, 4.766], [7.679, 8.143, 4.173], [6.024, 5.177, 5.199], [2.655, 6.416, 6.193], [5.614, 9.68, 2.517], [1.448, 3.848, 10.745], [6.259, 10.209, 7.799], [8.864, 10.063, 6.216], [10.621, 7.818, 5.825], [6.877, 1.976, 3.6], [0.194, 7.853, 8.468], [2.649, 0.582, 5.0], [5.746, 4.244, 2.315], [1.182, 2.415, 8.511], [1.033, 5.395, 8.1], [0.186, 9.986, 4.168], [1.655, 4.951, 2.149], [5.036, 5.242, 7.764], [5.454, 2.983, 6.208], [7.369, 4.388, 7.493], [0.368, 10.376, 9.483], [8.746, 9.056, 8.978], [2.146, 7.714, 3.675], [9.958, 7.603, 0.047], [4.696, 6.854, 3.13], [5.637, 8.114, 9.723], [3.73, 5.065, 0.453]], "Si": [[6.784, 3.814, 1.112], [8.502, 2.321, 3.761], [10.511, 2.295, 8.45], [8.913, 4.867, 7.405], [5.984, 4.496, 6.681], [6.654, 1.324, 10.294], [2.793, 0.852, 3.413], [2.202, 2.888, 9.662], [9.1, 0.733, 6.326], [2.106, 5.093, 0.62], [4.085, 8.179, 10.122]], "Sn": [[1.639, 9.165, 8.696], [9.313, 8.014, 7.376], [9.847, 9.67, 10.636], [7.423, 8.898, 2.329], [3.829, 8.713, 2.999], [3.028, 5.637, 7.934], [10.94, 6.208, 9.659], [3.789, 10.405, 6.1], [5.98, 1.216, 7.243], [5.254, 3.305, 4.073], [5.165, 6.125, 1.343], [8.966, 6.179, 1.136], [6.908, 9.631, 9.591], [10.532, 0.352, 2.864]], "Zn": [[0.843, 6.472, 3.045], [1.743, 3.625, 3.629], [9.737, 3.058, 0.57], [5.135, 4.021, 9.517], [3.521, 6.13, 4.535], [9.756, 5.02, 4.22], [1.322, 8.781, 5.158], [6.82, 9.397, 6.013], [0.646, 6.023, 6.205], [5.804, 0.367, 3.462], [9.463, 9.036, 4.507], [3.887, 0.444, 9.634], [7.405, 6.549, 5.194]]}}, "run_times": ["r²SCAN response to a field in our DFT code, 4 runs (101 atoms): 27 to 34 s each on one H100."]}